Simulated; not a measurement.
{"formula": "PdRhGeO6", "space_group": "P4_2nm", "property": "effective masses", "method": {"name": "r²SCAN without spin–orbit coupling or phonons, as the bare bands' conductivity masses, averaged over each edge's carriers at 300 K", "program": "The DFT code and BoltzTraP2 26.3.1"}, "notes": ["A carrier's mass is the harmonic mean over directions.", "The distance to the next band is the least at one k-point, among the states within 0.1 eV of the edge.", "A density-of-states mass is that of one band with both spins which would hold as many carriers.", "The moments are held in their order, which a real crystal may have lost at 300 K. Another order, even of nearly the same energy, can halve or double a heavy mass.", "Coordinates of k are in the reciprocal axes of the conventional cell.", "The remaining notes are on the crystal's structure and ground state.", "r²SCAN can choose the wrong magnetic order, or give one to a crystal that really has none."], "caution": "Some of these results are doubtful; see the notes after them.", "structure": {"cell": {"a": 4.471, "c": 9.109}, "sites": [["Pd", "2a", 0, 0, 0], ["Rh", "2a", 0, 0, 0.3344], ["Ge", "2a", 0, 0, 0.6661], ["O", "4c", 0.1887, 0.1887, 0.5062], ["O", "4c", 0.1928, 0.1928, 0.827], ["O", "4c", 0.2014, 0.2014, 0.168]], "relaxed_in": "r²SCAN", "starting_structure": "a calculated one from the Alexandria database"}, "values": {"electron_mass_mₑ": 6.0, "electron_masses_by_direction_mₑ": {"in the ab plane": 5.1, "along c": 9.3}, "electron_density_of_states_mass_mₑ": 8.0, "effective_density_of_conduction_states_at_300_K_per_cm3": 5.7e+20, "conduction_bottom_at": "near k = (0.38, 0.01, 0)", "distance_to_the_next_conduction_band_of_its_spin_eV": 0.0, "distance_to_the_conduction_bottom_of_the_other_spin_eV": 0.22, "hole_mass_mₑ": 2.1, "hole_masses_by_direction_mₑ": {"in the ab plane": 1.9, "along c": 2.6}, "hole_density_of_states_mass_mₑ": 4.1, "effective_density_of_valence_states_at_300_K_per_cm3": 2.1e+20, "valence_top_at": "Γ", "distance_to_the_next_valence_band_of_its_spin_eV": 0.0, "distance_to_the_valence_top_of_the_other_spin_eV": 0.15}, "ground_state": {"method": "r²SCAN", "program": "dft", "energy_above_hull_meV_per_atom": 39, "magnetic_order": "ferromagnetic"}, "notes_on_the_results": {"notes": ["Two bands of one spin meet at the valence top, to within 5 meV.", "HSE06 puts the conduction bottom at X, so the electrons' masses may differ from these.", "The gap of these bands, 0.22 eV, is well under HSE06's, 1.50, but HSE06 can overstate the gaps of such compounds, so either may be the nearer.", "The real crystal may be a metal, without these band edges.", "The remaining notes are on the crystal's structure and ground state.", "Without a U, the gap in r²SCAN of a compound with moments on an open d shell can be several times too narrow.", "The ground state leaves out spin–orbit coupling, which is strong on Rh, and can change or remove the moments, and with them the order and any gap."], "on_the_method": {"known_error": "We have no test on magnets or on bands as narrow as its electrons', whose masses depend strongly on the functional, and whose real carriers often hop as small polarons."}}, "run_times": {"this_property": ["r²SCAN single point with band energies, 7 runs (18 atoms, 288 k-points, spin-polarised): from 16 s (bands at 40 k-points) to 88 s (bands at 320 k-points) on 16 vCPUs, summing to 5.0 min.", "BoltzTraP2, band interpolation and Boltzmann transport (18 atoms, 9 bands, 476 irreducible k-points): 21 s on 4 vCPUs (Intel Xeon).", "Together these used 82 vCPU-minutes."]}}